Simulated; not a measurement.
{"formula": "LaFeC", "space_group": "Fmmm", "property": "magnetocrystalline anisotropy and orbital moments", "method": {"name": "r²SCAN with spin–orbit coupling, in the projected form, by second variation, summed by tetrahedra", "program": "dft", "known_error": "On 20 ferromagnetic metals in our tests, given their measured structures and orders, it had the measured easy direction for 16 and the anisotropy constant within a factor of two for 10, but another order can reverse its sign. r²SCAN has no unique form for spins that can tilt. On 60 random magnets with small cells, in the DFT code but with smearing, older PAW data and coarser k-meshes, the spin–orbit part in its multicollinear form, which we trust less, differed from the projected form's by a median of 21%, and had the other sign for 6. In the projected form, second variation came within 10% of self-consistent runs for 56 of the 58 of those that had both."}, "notes": ["The anisotropy is for 0 K, and includes the dipolar energy. We haven't tested the orbital moments against measurements.", "The remaining notes are on the crystal's structure and ground state.", "r²SCAN puts the magnetic metals Cr, Fe and Co too low in energy beside many of their compounds, so one that has been made can seem unstable, most of all where that element is among its competing phases.", "r²SCAN+rVV10 can give a metal moments that are too large, or that the real one lacks, and can choose the wrong order."], "caution": "The crystal's structure or ground state is in some doubt; see the notes after the results.", "values": {"anisotropy_constant_MJ_per_m3": 0.21, "anisotropy_energy_meV_per_magnetic_atom": 0.067, "easy_axis": "b", "hard_axis": "a", "direction_is_clear_of_the_k_point_error": true, "orbital_moments_μB": {"spins along b": {"Fe": 0.033}, "spins along c": {"Fe": 0.014}}}, "structure": {"cell": {"a": 4.74, "b": 4.857, "c": 17.499}, "sites": [["La", "8i", 0, 0, 0.1072], ["Fe", "8f", 0.25, 0.25, 0.25], ["C", "8i", 0, 0, 0.3096]], "relaxed_in": "r²SCAN+rVV10", "starting_structure": "a guess, made by putting other elements into another crystal's structure, and relaxing or resizing it with learned potentials"}, "ground_state": {"method": "r²SCAN+rVV10", "program": "dft", "energy_above_hull_meV_per_atom": 104, "magnetic_order": "antiferromagnetic"}, "notes_on_the_results": {"notes": ["In the calculated order, spins are parallel out to 2.37 Å, and opposed in all of the Fe–Fe pairs at 2.43 Å and in all at 3.39 Å. The real crystal's pattern can be another.", "Spin–orbit coupling is added to the collinear state by second variation. In r²SCAN the spin moments within atomic spheres are Fe ±1.25 μB.", "The easiest direction is b. Spins along c cost 0.067 meV per magnetic atom more, and along a, the hardest, 0.164. The barrier between the first two is K = 0.214 MJ/m³, to within about 0.004 from the k-points and how they are summed.", "In meV per magnetic atom, the energy along c less that along b is made of +0.086 from spin–orbit coupling in second variation with smearing, +0.002 from removing the smearing and −0.020 from the dipolar fields between the atoms (without a sample's shape). Half the change in each element's spin–orbit energy is La +0.016, Fe +0.066, C +0.000. That splits what two elements cause together equally between them, and would add up to the first part if second order were exact.", "Orbital moments are means over a site's atoms, projected on orthogonalised (Löwdin) atomic orbitals, in second variation, and positive where parallel to the atom's spin.", "The dipolar part is summed over the spin density of the run without spin–orbit coupling. It leaves out each atom's field on itself, taking an atom to be all the points that lie nearest to it.", "In its projected form, r²SCAN sees the spin density only along the direction that is being tested, so a tilt of the spins away from that direction has no exchange field.", "The finest k-mesh has 1,944 points. The directions' energies are summed on it by tetrahedra, which have no smearing but converge more slowly with the k-mesh. The density, the spin and orbital moments and the elements' shares have a Gaussian smearing of 0.1 eV. The PAW data and the cutoff, of 561 eV, are the defaults of the DFT code.", "The remaining notes are on the crystal's structure and ground state.", "The crystal's relaxation moved far from the starting structure.", "The crystal's relaxation began in space group C2/m with 6 atoms in the primitive cell, and ended within 0.03 Å of the higher symmetry of space group Fmmm.", "The crystal's strongest bonds, judged by their lengths, formed layers before its relaxation, and now form a three-dimensional network.", "Another structure of this formula, one from Alexandria in space group C2/m, lies 15 meV per atom below the crystal."]}, "run_times": {"this_property": ["r²SCAN single point (12 atoms, 243 k-points, spin-polarised): 38 s on 8 vCPUs (Intel Xeon).", "NumPy and SciPy, dipolar sum over the spin density: 4 s on 8 vCPUs (Intel Xeon).", "r²SCAN single point with force-theorem magnetic anisotropy, continued from the converged state (12 atoms, 243 k-points, 1,944-point k-mesh for the non-self-consistent bands, spin-polarised): 7.8 min on 8 vCPUs (Intel Xeon).", "Together these used 68 vCPU-minutes."]}}